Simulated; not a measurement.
{"formula": "CaV2O6", "space_group": "C2/m", "property": "point defect", "of": {"defect": "interstitial H"}, "method": {"name": "HSE06 supercell at one k-point, with the atoms held where r²SCAN left them after a search in PBEsol, and corrected for its size", "program": "VASP 6.6.1, with our DFT code for the band gap and the permittivities, and pydefect 0.10.1 for the correction", "known_error": "This sort of defect wasn't checked systematically, but donors' levels deeper than 0.1 eV were 0.3 eV from measured ones on average, and anion vacancies' 0.5 eV."}, "notes": ["Charges from +1 to −1 were calculated, in a supercell of 54 atoms whose images lie 9.5 Å apart. There, at one mean-value k-point, away from Γ, VASP relaxed eleven defect structures with PBEsol, and then, with r²SCAN, the best at each charge that the defect held. A relaxation stops, often at its first step in the second functional, once it is predicted to gain under 4 meV more in the first or 8 meV in the second, and that gain is counted. One that runs out of steps may have up to 50 meV left. The size correction (after Kumagai and Oba) uses a static permittivity of 7.4 to 17.5 by axis.", "Only its likeliest places were calculated, so a lower one may have been missed. Only the nearest neighbours are listed, so longer bonds may be left out.", "In such a compound of V, HSE06's gap may be too wide as well as too narrow, and the levels' depths err with it.", "The remaining notes are on the crystal's structure and ground state.", "In our tests on thirteen oxides of pentavalent V, the gap in r²SCAN was from 13% narrower than the measured one to 30% wider, and more often wider."], "caution": "Some of these results are doubtful; see the notes after them.", "structure": {"cell": {"a": 10.114, "b": 3.636, "c": 7.131, "beta": 103.5}, "sites": [["Ca", "2a", 0, 0, 0], ["V", "4i", 0.2362, 0, 0.6712], ["O", "4i", 0.0902, 0, 0.7284], ["O", "4i", 0.246, 0, 0.3964], ["O", "4i", 0.3601, 0, 0.874]], "relaxed_in": "r²SCAN", "starting_structure": "a calculated one from the Materials Project"}, "values": {"host_band_gap_eV": 4.51, "stable_charges": [1, 0], "transition_levels": [{"charges": "+1/0", "above_valence_band_eV": 2.62, "below_conduction_band_eV": 1.88}]}, "ground_state": {"method": "r²SCAN", "program": "our DFT code", "energy_above_hull_meV_per_atom": 0, "magnetic_order": "none"}, "notes_on_the_results": {"notes": ["VASP then ran HSE06 on three of the defect's structures and on the perfect cell, with the atoms held. Those are the states that were stable in r²SCAN or might become so, and the hybrid hasn't tested any other charge. The valence-band top is the perfect cell's highest level, moved by r²SCAN's step from its k-point to the true top, and the gap of 4.5 eV is HSE06's by our DFT code.", "As the Fermi level rises through the gap, the defect's charge goes from +1 to 0. (+1/0) lies 2.62 eV above the valence-band top and 1.88 eV below the conduction-band bottom. No negative state was found to be stable in the gap.", "Counting from the valence-band top, the study from r²SCAN's energies, in the same gap, has (+1/0) at 2.98 eV.", "At a charge of +1, it has 1 O at 0.99 Å. At a charge of 0, with one unpaired electron and 83% of the atoms' spin on one V, it has 1 O at 0.96 Å.", "At a charge of 0, HSE06 leaves a force of 0.9 eV/Å, net of any in the perfect cell, on an atom, so that state might gain up to some tenths of an eV by relaxing.", "In r²SCAN the lowest state at a charge of −1 came from the proton's own structure, and lies 0.56 eV below the best from the other starting structures. From +1 to that state the H stays bonded to O, and the highest filled orbital then has its largest share, 35%, on one V.", "The remaining notes are on the crystal's structure and ground state.", "Only estimates put some other structures of this formula higher, so one may still be lower. They rest partly on stored DFT results in our DFT code's r²SCAN and our DFT code's r²SCAN+rVV10, shifted by a fit to the scale of our DFT code's r²SCAN, and partly on a structure that a learned potential relaxed, and DFT didn't."]}, "run_times": {"this_property": ["Our DFT code, r²SCAN single point (9 atoms, 100 k-points): 4 s on 4 vCPUs (AMD EPYC 9R45).", "Our DFT code, HSE06 single point with band energies (9 atoms, 50 k-points, bands at 4 k-points): 35 s on 16 vCPUs (AMD EPYC).", "Our DFT code, r²SCAN single point with band energies (9 atoms, 162 k-points, bands at 4 k-points): 9 s on 4 vCPUs (AMD EPYC).", "Our DFT code, r²SCAN DFPT Γ-point phonons, permittivity and Born charges with their ground state (9 atoms, 100 k-points, 100-point k-mesh for the density and further k-points of its own for the field's response): 62 s on 4 vCPUs (Intel Xeon Platinum 8488C).", "pydefect, finite-size charge corrections, 14 runs: 2 to 3 s each on 4 vCPUs (AMD EPYC), summing to 29 s.", "Its runs, timed or not, include those on the perfect crystal, and the semilocal search for the defect's structures."]}}